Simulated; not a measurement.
{"formula": "Y3OsO7", "space_group": "C222_1", "property": "magnetic ordering temperature, exchange couplings and magnons", "method": {"name": "r²SCAN linear response, with a classical Monte Carlo", "program": "The DFT code and UppASD 6.0.2"}, "notes": ["These values belong to the calculated collinear order, which may well not be the real one, and another order would have others.", "The spins are turned slightly, with all the electrons free to relax, and the energy is mapped on E = −Σ J e·e over pairs of unit vectors, so a positive J favours parallel spins.", "The model leaves out anisotropy, which can hold a collinear order against a small gain.", "The Curie–Weiss temperature is much rougher than an ordering temperature, and can have the wrong sign where couplings compete.", "A coupling's neighbours are the number of such pairs that an atom of its first site has, on average.", "With the same couplings, quantum spins S would have mean-field and Curie–Weiss temperatures (S + 1)/S times as large as these classical ones.", "An element's sites are numbered as they come in the structure.", "The values leave out spin–orbit coupling.", "The remaining notes are on the crystal's structure and ground state.", "With spin–orbit coupling a gap in r²SCAN is usually too narrow, so it needn't be nearer the real one than the gap without.", "The magnetic orders were compared without spin–orbit coupling, which is strong on Os, and can change which is lowest.", "r²SCAN can choose the wrong magnetic order, or give one to a crystal that really has none."], "caution": "Some of these results are doubtful; see the notes after them.", "structure": {"cell": {"a": 7.415, "b": 10.441, "c": 7.374}, "sites": [["Y", "4a", 0.0039, 0, 0], ["Y", "8c", 0.2339, 0.2665, 0.7507], ["Os", "4a", 0.5, 0, 0], ["O", "4b", 0, 0.1306, 0.25], ["O", "4b", 0, 0.5655, 0.25], ["O", "4b", 0, 0.8623, 0.25], ["O", "8c", 0.195, 0.3762, 0.0291], ["O", "8c", 0.1974, 0.3767, 0.4723]], "relaxed_in": "r²SCAN", "starting_structure": "a calculated one from the Alexandria database"}, "values": {"neel_temperature_K": null, "mean_field_temperature_K": null, "curie_weiss_temperature_K": -151, "model_keeps_the_order": false, "magnon_bandwidth_meV": null, "mean_spins_with_what_they_induce_μB": {"Os": 2.88}, "chief_couplings": [{"pair": "Os–Os", "distance_Å": 3.69, "neighbours": 2, "spins": "opposed", "J_meV": -15.0}, {"pair": "Os–Os", "distance_Å": 7.39, "neighbours": 8, "spins": "opposed", "J_meV": -0.8}, {"pair": "Os–Os", "distance_Å": 7.39, "neighbours": 2, "spins": "parallel", "J_meV": 0.5}, {"pair": "Os–Os", "distance_Å": 7.42, "neighbours": 2, "spins": "parallel", "J_meV": -1.8}]}, "ground_state": {"method": "r²SCAN", "program": "dft", "energy_above_hull_meV_per_atom": 0, "magnetic_order": "antiferromagnetic"}, "notes_on_the_results": {"notes": ["In this calculation it is an insulator. The moments on O4 (0.16 μB) and O5 (0.15 μB) count as induced, and not as spins. Induced moments are by Hirshfeld's partitioning.", "All of one atom's couplings add up to: Os +35.0 meV. In such a sum each counts as positive where it favours this order. The model fades them out between 7 and 14 Å, and each sum is of the faded ones, though the chief couplings are given whole. In the model, parallel spins lie 37 meV per spin above this order, with the structure held.", "Cooled in UppASD, the model ends in a spiral or canted state, 0.62 meV per spin below this order. That gain is 3.4% of the cooled state's energy. In that state the Os–Os pairs at 7.39 Å that are opposed in this order have a mean cosine of −0.57, and the Os–Os pairs at 7.42 Å that are parallel in this order have a mean cosine of −0.35.", "In a classical Monte Carlo (UppASD) the cooled state orders at 57 K, against 140 K in mean field. Since that state isn't the collinear order that was calculated, neither of its temperatures is given as a value. Couplings from small turns may not hold so far from the calculated order, so they suggest only that turning some spins would lower it.", "The response is on a k-mesh of 64 points, with a smearing of 0.05 eV.", "The remaining notes are on the crystal's structure and ground state.", "The crystal's structure is within 0.1 Å of space group Cmcm.", "Without a U, the gap in r²SCAN of a compound with moments on an open d shell can be several times too narrow."]}, "run_times": {"this_property": ["r²SCAN single point (22 atoms, 60 k-points, spin-polarised, light settings): 29 s on 16 vCPUs (Intel Xeon).", "r²SCAN single point with exchange couplings (22 atoms, 64 k-points, spin-polarised): 2.2 min on 16 vCPUs (Intel Xeon).", "UppASD, classical Heisenberg Monte Carlo temperature scan with the model's ground state (2 spins and 82 couplings per cell, supercells of some thousands of spins): 3.0 min on 2 vCPUs (AMD EPYC).", "Together these used 50 vCPU-minutes."]}}